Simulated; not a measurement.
{"formula": "Sr2MnTeO6", "space_group": "I4/m", "property": "infrared spectrum", "method": {"name": "r²SCAN+U (U = 1.7 eV on Mn), from the harmonic vibrations at Γ and the Born charges, with those charges from Berry phases, and with the electronic permittivity in HSE06", "program": "dft", "known_error": "In our tests of r²SCAN on 200 measured infrared and Raman lines of 41 crystals, half of the frequencies were within 1.6% and nine in ten within 7%, soft ones worst, but no intensity was compared with a measurement; none of those tests was on a magnet."}, "notes": ["In our tests HSE06's electronic permittivity was 5% below the measured one in MnO, and 7 to 25% below PBEsol+U's in four oxides.", "By symmetry, the optical modes are 3Ag + 3Bg + 3Eg, seen in Raman spectra alone; 4Au + 5Eu, seen in infrared spectra alone; and Bu, seen in neither.", "Only a few kinds of bond are examined in naming a mode's motion, so it may also stretch others.", "An imaginary frequency means that in r²SCAN+U the crystal would distort along that vibration.", "The lines are at their harmonic, transverse frequencies, and a negative one is imaginary. Stability away from Γ wasn't calculated. Intensities are areas, averaged over directions and for a mole of the formula as it's written. A relative one has the largest as 100, and is null where symmetry forbids the line. Brackets give the direction of the field that is absorbed. Only the main shares of the kinetic energy are given.", "The values leave out spin–orbit coupling.", "The remaining notes are on the crystal's structure and ground state.", "In our tests on oxides of divalent Mn or Ni, the gap in r²SCAN with a U was mostly too narrow, by up to 1.8 eV.", "r²SCAN+U can choose the wrong magnetic order, or give one to a crystal that really has none."], "structure": {"cell": {"a": 5.651, "c": 8.146}, "sites": [["Sr", "4d", 0, 0.5, 0.25], ["Mn", "2a", 0, 0, 0], ["Te", "2b", 0, 0, 0.5], ["O", "4e", 0, 0, 0.2627], ["O", "8h", 0.2168, 0.3093, 0]], "relaxed_in": "r²SCAN+U (U = 1.7 eV on Mn)", "starting_structure": "a calculated one from the Open Quantum Materials Database"}, "values": {"infrared_active_lines": 9, "strongest_line_cm-1": null, "as_calculated_for_the_unstable_structure": {"strongest_line_cm-1": 637, "its_intensity_km_per_mol": 1558, "total_intensity_km_per_mol": 6450, "highest_polar_longitudinal_frequency_cm-1": 722, "lines": [{"frequency_cm-1": -43, "symmetry": "Eg", "relative_intensity": null, "raman_active": true, "kinetic_energy": "O 91%"}, {"frequency_cm-1": 130, "symmetry": "Eu (⊥ c)", "relative_intensity": 43, "raman_active": false, "kinetic_energy": "Sr 60%, O 20%, Te 17%"}, {"frequency_cm-1": 137, "symmetry": "Eg", "relative_intensity": null, "raman_active": true, "kinetic_energy": "Sr 91%"}, {"frequency_cm-1": 144, "symmetry": "Bg", "relative_intensity": null, "raman_active": true, "kinetic_energy": "Sr 100%"}, {"frequency_cm-1": 160, "symmetry": "Au (∥ c)", "relative_intensity": 17, "raman_active": false, "kinetic_energy": "Sr 61%, Te 19%"}, {"frequency_cm-1": 196, "symmetry": "Ag", "relative_intensity": null, "raman_active": true, "kinetic_energy": "O 100%"}, {"frequency_cm-1": 220, "symmetry": "Eu (⊥ c)", "relative_intensity": 50, "raman_active": false, "kinetic_energy": "Mn 75%, O 22%"}, {"frequency_cm-1": 227, "symmetry": "Au (∥ c)", "relative_intensity": 32, "raman_active": false, "kinetic_energy": "Mn 77%, O 18%"}, {"frequency_cm-1": 267, "symmetry": "Eu (⊥ c)", "relative_intensity": 3, "raman_active": false, "kinetic_energy": "O 93%"}, {"frequency_cm-1": 292, "symmetry": "Bu", "relative_intensity": null, "raman_active": false, "kinetic_energy": "O 100%"}, {"frequency_cm-1": 366, "symmetry": "Eu (⊥ c)", "relative_intensity": 76, "raman_active": false, "kinetic_energy": "O 53%, Te 42%"}, {"frequency_cm-1": 371, "symmetry": "Au (∥ c)", "relative_intensity": 46, "raman_active": false, "kinetic_energy": "O 56%, Te 40%"}, {"frequency_cm-1": 406, "symmetry": "Eg", "relative_intensity": null, "raman_active": true, "kinetic_energy": "O 100%"}, {"frequency_cm-1": 417, "symmetry": "Bg", "relative_intensity": null, "raman_active": true, "kinetic_energy": "O 100%"}, {"frequency_cm-1": 567, "symmetry": "Ag", "relative_intensity": null, "raman_active": true, "kinetic_energy": "O 100%", "motion": "stretches Te–O"}, {"frequency_cm-1": 569, "symmetry": "Bg", "relative_intensity": null, "raman_active": true, "kinetic_energy": "O 100%", "motion": "stretches Te–O"}, {"frequency_cm-1": 637, "symmetry": "Eu (⊥ c)", "relative_intensity": 100, "raman_active": false, "kinetic_energy": "O 91%", "motion": "stretches Te–O"}, {"frequency_cm-1": 638, "symmetry": "Au (∥ c)", "relative_intensity": 47, "raman_active": false, "kinetic_energy": "O 91%", "motion": "stretches Te–O"}, {"frequency_cm-1": 686, "symmetry": "Ag", "relative_intensity": null, "raman_active": true, "kinetic_energy": "O 100%", "motion": "stretches Te–O"}]}}, "ground_state": {"method": "r²SCAN+U", "program": "dft", "energy_above_hull_meV_per_atom": 0, "magnetic_order": "antiferromagnetic"}, "notes_on_the_results": {"notes": ["No line or strength counts as a value, since the structure is unstable.", "The Born charges, as means over directions and each element's atoms, are 2.53 for Sr, 2.67 for Mn, 4.87 for Te and −2.10 for O. A line's dipole needn't follow from the mean Born charges, since their principal values run from −2.79 to −1.72 for O."]}, "run_times": {"this_property": ["r²SCAN+U finite-difference Γ-point phonons with their ground state (20 atoms, 64 k-points, spin-polarised): 4.5 min on 16 vCPUs (Intel Xeon).", "r²SCAN+U single point with Berry-phase polarisation, 14 runs (20 atoms, 100 k-points, spin-polarised): 10 to 46 s each on 16 vCPUs, summing to 7.2 min.", "HSE06 single point (20 atoms, 36 k-points, spin-polarised): 87 s on 16 vCPUs (Intel Xeon).", "HSE06 DFPT permittivity and Born charges with their ground state (20 atoms, 36 k-points, further k-points of its own for the field's response, spin-polarised): 3.9 min on 32 vCPUs (Intel Xeon).", "Together these used 5.6 vCPU-hours."]}}